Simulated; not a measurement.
{"formula": "ZrCrSi2", "space_group": "Immm", "property": "relaxed structure and formation energy", "method": {"name": "r²SCAN", "program": "dft", "known_error": "On magnetic metals in our tests, it missed measured formation enthalpies by 0.08 eV per atom and volumes by 2% on average. Its competing phases and elements may have used any of our builds. Put on one zero, their energies agreed within 0.13 meV per atom in nine of ten, but about one magnetic run in fifty ended in another state."}, "notes": ["A learned potential took the relaxation's first steps, and DFT finished it. No distortion of lower symmetry was looked for, except any that an order of spins or orbitals brings, so the crystal may be unstable against one.", "The hull is built from a list of measured and predicted phases of these elements, in the same method. Most of those were relaxed by a learned potential and then loosely by DFT, which in a few left the potential's cell as it was.", "In our tests the cohesive energies of 22 transition metals missed by 0.4 eV per atom on average, and a compound carries its elements' errors in proportion.", "The states at the Fermi level are averaged over about 0.1 eV.", "A label such as Zr1 counts that element's sites, in the structure's order.", "The formation energy is relative to ω-Zr (lower in r²SCAN than its usual form), antiferromagnetic bcc Cr and diamond Si.", "r²SCAN puts the magnetic metals Cr, Fe and Co too low in energy beside many of their compounds, so one that has been made can seem unstable, most of all where that element is among its competing phases. In our tests, the formation energies of CoSb, Co₂P, Zr₂Co, HfCo₂, FeGe, FeSi and Cr₃Si lay about 0.1 to 0.2 eV per atom above measured ones, but those of Pt's alloys with Cr or Fe (CrPt₃, FePt, FePt₃ and Fe₃Pt) lay about as far below.", "r²SCAN can give a metal moments that are too large, or that the real one lacks, and can choose the wrong order."], "values": {"formation_energy_eV_per_atom": -0.572, "energy_above_hull_meV_per_atom": 37, "cohesive_energy_eV_per_atom": 5.2, "band_gap_eV": 0.0, "states_at_fermi_level_per_eV_per_atom": 0.38, "unenhanced_sommerfeld_coefficient_mJ_per_K2_per_mol_of_atoms": 0.91, "density_g_per_cm3": 5.51, "volume_Å3_per_atom": 15.02, "magnetic_order": "antiferromagnetic", "kind_of_order_is_decided_in_this_method": true, "net_moment_μB_per_formula_unit": 0.0, "dimensions_of_bonding": 3, "is_polar": false, "nearest_neighbours_Å": {"Si–Si": 2.37, "Cr–Si": 2.39, "Zr–Si": 2.77}, "neighbours": {"Zr1": "7 Si at 2.79 to 2.82 Å, 6 Cr (4 at 3.06 and 2 at 3.18 Å) and 4 Zr at 3.33 Å", "Zr2": "8 Si at 2.77 to 2.90 Å, 4 Cr (2 at 3.04 and 2 at 3.05 Å) and 3 Zr (1 at 3.24 and 2 at 3.33 Å)", "Cr1": "6 Si (4 at 2.39 and 2 at 2.49 Å) and 6 Zr (4 at 3.04 and 2 at 3.18 Å) [icosahedron]", "Cr2": "6 Si (2 at 2.51 and 4 at 2.54 Å), 2 Cr at 2.57 Å and 4 Zr (2 at 3.05 and 2 at 3.06 Å) [distorted icosahedron]", "Si1": "2 Cr at 2.39 Å, 2 Si at 2.53 and 2.61 Å and 6 Zr (2 at 2.79 and 4 at 2.83 Å)", "Si2": "2 Cr at 2.39 Å, 2 Si at 2.52 and 2.62 Å and 4 Zr at 2.90 Å", "Si3": "4 Cr at 2.54 Å and 3 Zr (2 at 2.78 and 1 at 2.81 Å)", "Si4": "4 Cr at 2.51 Å and 4 Zr (2 at 2.77 and 2 at 2.80 Å)", "Si5": "1 Si at 2.37 Å, 3 Cr (1 at 2.49 and 2 at 2.54 Å) and 3 Zr (2 at 2.81 and 1 at 2.82 Å)"}, "lowest_mixture_of_other_formulas": [{"formula": "ZrSi", "space_group": "Cmcm", "share_of_atoms": 0.5, "formation_energy_eV_per_atom": -0.98, "structure_is_from": "the Materials Project"}, {"formula": "Cr5Si3", "space_group": "P6_3/mcm", "share_of_atoms": 0.286, "formation_energy_eV_per_atom": -0.216, "structure_is_by_analogy": true}, {"formula": "CrSi2", "space_group": "I4/mmm", "share_of_atoms": 0.214, "formation_energy_eV_per_atom": -0.267, "structure_is_from": "the Materials Project"}], "energy_above_that_mixture_meV_per_atom": 37}, "structure": {"cell": {"a": 5.133, "b": 8.001, "c": 17.558}, "sites": [["Zr", "4i", 0, 0, 0.1405], ["Zr", "8l", 0, 0.2564, 0.4076], ["Cr", "4g", 0, 0.2505, 0], ["Cr", "8k", 0.25, 0.25, 0.25], ["Si", "4e", 0.254, 0, 0], ["Si", "4f", 0.2548, 0.5, 0], ["Si", "4i", 0, 0, 0.3004], ["Si", "4j", 0.5, 0, 0.2047], ["Si", "8l", 0, 0.3517, 0.1344]], "relaxed_in": "r²SCAN", "before_relaxation": {"source": "a guess, made by putting other elements into another crystal's structure, and relaxing or resizing it with learned potentials", "space_group": "Immm", "cell": {"a": 5.093, "b": 7.97, "c": 17.373}, "sites": [["Zr", "4i", 0, 0, 0.1429], ["Zr", "8l", 0, 0.2569, 0.4054], ["Cr", "4g", 0, 0.251, 0], ["Cr", "8k", 0.25, 0.25, 0.25], ["Si", "4e", 0.2567, 0, 0], ["Si", "4f", 0.2567, 0.5, 0], ["Si", "4i", 0, 0, 0.2994], ["Si", "4j", 0.5, 0, 0.2112], ["Si", "8l", 0, 0.3508, 0.137]]}}, "notes_on_the_results": {"notes": ["The Cr₅Si₃ in the mixture lies 29 meV per atom below a measured form, which is in space group I4/mcm (COD 1527284).", "The CrSi₂ in the mixture lies 21 meV per atom below a measured form, which is in space group P6_422 (COD 1532201).", "Another structure of this formula, one from the Materials Project in space group Pbam, lies 5 meV per atom above the crystal, which counts as a tie, and has nearly the same volume."]}, "run_times": {"relaxation_and_ground_state": ["The learned potential PET-OMat, first guess at the structure, which DFT may not use (24 atoms): 8 s on 4 vCPUs (AMD EPYC).", "r²SCAN single point, 3 runs (24 atoms): from 23 s (96 k-points, light settings) to 42 s (24 k-points, spin-polarised) on 4 vCPUs (Intel Xeon), summing to 98 s.", "r²SCAN single point, 31 runs (spin-polarised): from 7 s (24 atoms, 96 k-points, light settings) to 2.8 min (48 atoms, 64 k-points, light settings) on 16 vCPUs, summing to 32 min.", "r²SCAN relaxation, 7 runs (spin-polarised): from 34 s (24 atoms, 135 k-points, 5 steps) to 3.4 min (48 atoms, 60 k-points, 9 steps) on 16 vCPUs (Intel Xeon), summing to 8.6 min.", "r²SCAN single point, 3 runs (spin-polarised, light settings): from 3.2 min (24 atoms, 96 k-points) to 7.8 min (48 atoms, 48 k-points) on 16 vCPUs (Intel Xeon), summing to 16 min.", "r²SCAN single point with band energies (24 atoms, 240 k-points, bands at 210 k-points, spin-polarised): 2.1 min on 16 vCPUs (Intel Xeon).", "Together these used 16 vCPU-hours."]}}